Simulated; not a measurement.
{"formula": "CaV2O6", "space_group": "C2/m", "property": "relaxed structure and ground state", "method": {"name": "rev-vdW-DF2", "program": "VASP 6.6.1", "in_general": "The crystal is relaxed with density functional theory in VASP, a plane-wave PAW code, using rev-vdW-DF2, a nonlocal van der Waals functional, with spin. DFT starts from a learned potential's guess (PET-MAD or PET-OMat) where that lies near the starting structure, and from the starting structure too where the guess goes far. A few collinear magnetic orders are tried wherever a moment survives, and the relaxation keeps the starting symmetry unless such an order lowers it. All this is at 0 K, for perfectly ordered crystals, without zero-point energy, spin–orbit coupling or a Hubbard U. VASP gives the energies, forces and stresses, and our own optimiser moves the atoms and the cell, with the stress corrected for the finite cutoff."}, "values": {"volume_Å3_per_atom": 14.0, "density_g_per_cm3": 3.14, "formation_energy_eV_per_atom": -2.749, "band_gap_eV": 2.75, "least_direct_gap_eV": 2.75, "magnetic_order": "none"}, "structure": {"cell": {"a": 9.984, "b": 3.643, "c": 7.149, "beta": 104.26}, "sites": [["Ca", "2a", 0, 0, 0], ["V", "4i", 0.2312, 0, 0.6696], ["O", "4i", 0.0808, 0, 0.7221], ["O", "4i", 0.2517, 0, 0.3983], ["O", "4i", 0.3559, 0, 0.8776]], "relaxed_in": "rev-vdW-DF2", "starting_structure": "a calculated one from the Materials Project", "before_relaxation": {"space_group": "C2/m", "cell": {"a": 10.053, "b": 3.643, "c": 7.138, "beta": 104.05}, "sites": [["Ca", "2a", 0, 0, 0], ["V", "4i", 0.2327, 0, 0.6695], ["O", "4i", 0.0832, 0, 0.723], ["O", "4i", 0.2498, 0, 0.3978], ["O", "4i", 0.3567, 0, 0.8769]]}}, "notes_on_the_results": {"notes": ["Relaxed CaV₂O₆: space group C2/m, 9 atoms in the primitive cell, 14.00 Å³ per atom, 3.14 g/cm³", "Neighbours: Ca has 6 O (2 at 2.32 and 4 at 2.35 Å) [CaO₆ octahedron, angles 79 to 101°]. V has 5 O (2 at 1.64 to 1.69 and 3 at 1.90 to 2.00 Å, the nearest two 109° apart). O1 has 1 V at 1.64 Å and 1 Ca at 2.32 Å. O2 has 3 V (2 at 1.90 and 1 at 2.00 Å). O3 has 1 V at 1.69 Å and 2 Ca at 2.35 Å. The shortest V–V distance is 3.13 Å, Ca–V 3.60 Å and Ca–Ca 3.64 Å.", "DFT ends in this structure both from the starting structure and from a learned potential's guess.", "Formation energy: −2.749 eV per atom, from fcc Ca (space group Fm-3m), bcc V (space group Im-3m) and O₂ molecules.", "Magnetism: no moments survive from a start with parallel spins.", "Band gap (rev-vdW-DF2): 2.75 eV, direct, at the zone-boundary point k = (1, 0, 0). The conduction bands are as low at the zone-boundary point k = (0.5, 0.5, 0), to within 0.01 eV. Here k is in the reciprocal axes of the conventional cell."]}, "run_times": {"this_calculation": ["VASP, rev-vdW-DF2 single point, 3 runs (9 atoms): from 33 s (36 k-points, spin-polarised, light settings) to 2.2 min (192 k-points) on 16 vCPUs, summing to 3.5 min.", "The learned potential PET-OMat, finite-difference Hessian to precondition DFT's relaxation, 3 runs (9 atoms): 9 to 11 s each on 4 vCPUs, summing to 30 s.", "VASP, rev-vdW-DF2 relaxation, 3 runs (9 atoms): from 2.4 min (30 k-points, 3 steps) to 6.0 min (36 k-points, 10 steps) on 16 vCPUs (AMD EPYC), summing to 11 min.", "VASP, rev-vdW-DF2 single point with band energies (9 atoms, 100 k-points, bands at 166 k-points): 89 s on 16 vCPUs (AMD EPYC).", "Together these used 4.3 vCPU-hours."]}}